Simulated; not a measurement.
{"formula": "Co2HfIn", "space_group": "P4/mmm", "property": "plasma frequency and Fermi velocity", "method": {"name": "r²SCAN", "program": "The DFT code and BoltzTraP2 26.3.1", "known_error": "In our tests on 28 metals, its plasma frequencies missed the measured ones by 13% in the median and were mostly too high, most of all in the magnets Fe and FeSn, at 1.7 and 2.6 times the measured."}, "notes": ["BoltzTraP2 interpolated the bands from 1012 irreducible k-points. The sums over the Fermi surface are at 300 K, without spin–orbit coupling. The plasma frequency is Drude's, unscreened. All electrons are taken to have one mean free path λ, which isn't calculated. Correlations that make electrons heavier are left out.", "These are the figures of the magnetic order that is given, and can change much with that order.", "The remaining notes are on the crystal's structure and ground state.", "r²SCAN puts the magnetic metals Cr, Fe and Co too low in energy beside many of their compounds, so one that has been made can seem unstable, most of all where that element is among its competing phases.", "r²SCAN can give a metal moments that are too large, or that the real one lacks, and can choose the wrong order."], "structure": {"cell": {"a": 3.159, "c": 6.28}, "sites": [["Co", "2g", 0, 0, 0.2365], ["Hf", "1c", 0.5, 0.5, 0], ["In", "1d", 0.5, 0.5, 0.5]], "relaxed_in": "r²SCAN", "starting_structure": "a calculated one from the Alexandria database"}, "values": {"plasma_frequency_eV": 3.3, "rms_fermi_velocity_1e5_m_per_s": 3.74, "resistivity_times_mean_free_path_1e-16_ohm_m2": 18.9, "lowest_plasma_frequency_eV": 1.8, "highest_plasma_frequency_eV": 3.83, "resistivity_times_mean_free_path_along_best_axis_1e-16_ohm_m2": 14.1, "resistivity_times_mean_free_path_along_worst_axis_1e-16_ohm_m2": 59.4}, "ground_state": {"method": "r²SCAN", "program": "dft", "energy_above_hull_meV_per_atom": 92, "magnetic_order": "antiferromagnetic"}, "notes_on_the_results": {"notes": ["The plasma frequency is 3.83 eV in the ab plane and 1.80 along c, with a root mean square of 3.30. On their own k-mesh, these sums have 0.47 states per eV and atom at the Fermi level.", "The resistivity times λ is 14.1 × 10⁻¹⁶ Ω m² in the ab plane and 59.4 along c, with a harmonic mean of 18.9.", "The remaining notes are on the crystal's structure and ground state.", "The crystal lies 92 meV per atom above another structure of this formula, one from the Materials Project in space group Fm-3m."]}, "run_times": {"this_property": ["r²SCAN single point with band energies, 8 runs (8 atoms, 1,734 k-points, spin-polarised): from 16 s (bands at 77 k-points) to 75 s (bands at 320 k-points) on 16 vCPUs, summing to 5.2 min.", "BoltzTraP2, band interpolation and Boltzmann transport, 4 runs (8 atoms, 8 bands): from 6 s (77 irreducible k-points) to 13 s (1,012 irreducible k-points) on 4 vCPUs (AMD EPYC), summing to 35 s.", "Together these used 85 vCPU-minutes."]}}